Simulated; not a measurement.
{"material": "Ni₃Sn₄ on c-BN(110)", "family": "contacts to nitride semiconductors", "design": {"semiconductor": "c-BN", "face": "(110)", "contact": "Ni3Sn4"}, "name": "Ni₃Sn₄ on c-BN(110)", "semiconductor": "c-BN", "semiconductor_face": "(110)", "contact": "Ni3Sn4", "contact_structure": "relaxed from COD 2106093", "contact_space_group": "C2/m", "spin": "none, so any magnetic order is left out", "terminating_element": null, "segregated_element": null, "method": "Periodic cells of alternating semiconductor and contact, each with two interfaces and its own orientation of the contact, which takes the strain. The learned potential PET-MAD chose each cell's endings and arrangement. Our DFT code then relaxed all but the semiconductor's middle in r²SCAN (PAW, 480 eV). A barrier joins r²SCAN's Fermi level to the bulk's HSE06 band edges through the electrostatic potential in that middle, with spin–orbit coupling in the valence edge. It and the interface energy are means of the cell's two interfaces. The interface energy is against the bulk semiconductor and the strained contact, whose strain energy is the learned potential's, at the chemical potentials given, which are in the middle of any range that is left free, and against the pure element for any added atoms. That with no reservoir has each cell at the potentials that favour it least, of those that the two crystals allow. A relaxation has settled once its forces are under 0.12 eV/Å and the next step promises under 0.03 eV, or once they are under 0.35 eV/Å and two steps have gained under 0.03 eV.", "check_against_measurements": {"summary": "This method failed its comparison with measurements on such contacts. Against published electron barriers of 13 contacts on GaN and AlN, it was 1.16 eV off (root mean square), though studies of n-type and p-type layers differ by more than that among themselves. Within one study, the difference between two contacts was 1.00 eV off, which is worse than the 0.42 eV of predicting none. AlGaN₂, BN, most compounds and interface energies are unchecked. That comparison came before the search was made to favour stoichiometric faces, and a rerun of most of its cases was still worse than predicting none. The calculated gaps of GaN and AlN are 3.15 and 5.61 eV, against a measured 3.43 (Liu et al., MRS Proceedings) and 6.02 (Physical Review B 82, 075208, 2010). So these values are this method's, and aren't known to be a real contact's.", "properties": {}}, "notes": ["every interface is clean and at 0 K; the search lets the outer 3 to 4 Å of each crystal mix, which for a reactive metal can take up most or all of the contact, as that may be only 11 Å thick", "the search is short and can miss the lowest arrangement, and the barriers have no image lowering or band bending", "the k-mesh is shifted to leave out the zone's centre, so states at a band's very edge aren't sampled; a negative barrier means that the Fermi level lies in the band, and its size is rough", "VASP supplied the band edges' small steps from the k-mesh to the true extrema, and the spin–orbit shift", "in choosing the cells, any more or less N than a stoichiometric face has was priced at whichever end of the semiconductor's range of chemical potentials favours it least"], "electron_barrier_eV": 2.36, "hole_barrier_eV": 3.42, "hse06_band_gap_eV": 5.78, "interface_energy_J_per_m2": 3.66, "interface_energy_with_no_reservoir_J_per_m2": 3.75, "values_are": "means over the cells", "cells_without_a_result": 0, "barrier_standard_error_eV": 0.31, "barrier_standard_error_is": "from these cells' scatter", "chemical_potentials_against_the_elements_eV": {"B": -1.32, "N": -1.32, "Ni": -0.29, "Sn": -0.21}, "cells": [{"contact_face": "(001)", "contact_strains_percent": [-0.5, -6.1], "area_angstrom2": 46.2, "formula": "B80N80Ni17Sn24", "electron_barrier_eV": 2.54, "hole_barrier_eV": 3.24, "interface_energy_J_per_m2": 3.48, "rough_electron_barriers_at_the_semiconductors_upper_and_lower_faces_from_the_field_in_its_middle_eV": [2.79, 2.29], "k_mesh": [4, 4, 1], "largest_force_eV_per_angstrom": 0.333, "relaxation_settled": true, "thickest_mixed_layer_angstrom": 0.0, "contact_atoms": 41, "contact_atoms_over_3.6_angstrom_from_the_semiconductors": 30, "structure_from_the_learned_potential": {"lattice_angstrom": [[-5.11, 3.613, 0.0], [-2.555, -7.227, 0.0], [-0.038, 2.265, 37.002]], "species": ["Sn", "Sn", "Ni", "Ni", "Sn", "Sn", "Sn", "Sn", "Ni", "Ni", "N", "N", "N", "N", "N", "B", "B", "B", "B", "B", "N", "N", "N", "N", "B", "B", "N", "B", "B", "B", "N", "N", "N", "N", "N", "B", "B", "B", "B", "B", "N", "B", "N", "B", "N", "N", "B", "B", "N", "B", "N", "N", "N", "N", "B", "B", "N", "B", "B", "B", "N", "N", "N", "N", "N", "B", "B", "B", "B", "B", "N", "N", "N", "N", "N", "B", "B", "B", "B", "B", "N", "N", "N", "N", "N", "B", "B", "B", "B", "B", "N", "N", "N", "N", "N", "B", "B", "B", "B", "B", "N", "N", "N", "N", "N", "B", "B", "B", "B", "B", "N", "N", "N", "N", "N", "B", "B", "B", "B", "B", "N", "B", "N", "N", "B", "N", "N", "B", "B", "B", "N", "B", "N", "N", "N", "B", "N", "B", "B", "B", "B", "B", "B", "B", "N", "N", "B", "N", "N", "N", "B", "B", "N", "B", "N", "B", "N", "N", "N", "B", "B", "B", "B", "B", "N", "N", "N", "B", "N", "N", "Ni", "Sn", "Sn", "Sn", "Sn", "Ni", "Ni", "Sn", "Sn", "Sn", "Sn", "Ni", "Ni", "Ni", "Ni", "Sn", "Sn", "Sn", "Sn", "Ni", "Ni", "Sn", "Sn", "Sn", "Sn", "Ni", "Ni", "Ni", "Ni", "Sn", "Sn"], "cartesian_positions_angstrom": [[-3.226, -5.025, -14.27], [-2.004, -1.423, -14.175], [-4.846, 1.565, -13.27], [-6.178, -2.067, -13.226], [-4.047, -2.843, -12.339], [-2.651, 0.929, -12.324], [-5.935, -0.058, -11.708], [-7.426, -3.77, -11.701], [-3.04, -5.046, -11.473], [-2.075, -1.479, -11.454], [-5.135, -0.992, -9.602], [-2.553, -0.982, -9.566], [-5.074, 2.647, -9.553], [-2.554, -4.607, -9.545], [-5.115, -4.579, -9.523], [-1.271, -1.743, -9.492], [-3.842, -5.314, -9.434], [-3.831, -1.676, -9.417], [-6.402, -1.694, -9.332], [-3.804, 1.964, -9.313], [-3.837, -2.737, -8.348], [-3.833, 0.852, -8.332], [-1.28, 0.85, -8.341], [-1.274, -2.755, -8.337], [-2.546, -0.02, -8.321], [-2.56, -3.617, -8.318], [-6.394, -2.756, -8.308], [-5.108, -3.63, -8.297], [-5.116, -0.014, -8.298], [-2.563, -7.245, -8.294], [-2.554, -0.917, -7.035], [-2.561, -4.526, -7.028], [-5.113, -0.916, -7.026], [-5.115, 2.697, -7.021], [-5.107, -4.528, -7.011], [-1.28, -1.82, -7.009], [-3.834, -5.433, -7.007], [-3.83, -1.808, -7.001], [-3.833, 1.806, -6.98], [-6.391, -1.809, -6.982], [-1.287, -2.721, -5.748], [-2.557, -3.626, -5.735], [-3.828, -2.721, -5.753], [-2.553, -0.008, -5.742], [-3.837, -6.33, -5.75], [-3.836, 0.89, -5.745], [-5.117, -0.007, -5.733], [-2.56, -7.228, -5.736], [-6.389, -2.72, -5.743], [-5.107, -3.617, -5.733], [-2.56, -0.906, -4.476], [-5.106, -0.911, -4.471], [-5.114, 2.707, -4.476], [-2.554, -4.528, -4.471], [-1.282, -1.808, -4.46], [-3.83, -1.814, -4.462], [-5.113, -4.523, -4.473], [-3.834, -5.424, -4.459], [-6.384, -1.811, -4.456], [-3.836, 1.804, -4.457], [-3.832, -2.71, -3.194], [-3.832, 0.903, -3.194], [-1.278, -2.71, -3.194], [-3.832, -6.323, -3.194], [-6.387, -2.71, -3.194], [-2.555, 0.0, -3.194], [-5.11, -3.613, -3.194], [0.0, 0.0, -3.194], [-2.555, -3.613, -3.194], [-5.11, 0.0, -3.194], [-2.555, -0.903, -1.916], [-5.11, -4.517, -1.916], [-5.11, 2.71, -1.916], [-2.555, -4.517, -1.916], [-5.11, -0.903, -1.916], [-3.832, -5.42, -1.916], [-3.832, -1.807, -1.916], [-6.387, -1.807, -1.916], [-1.278, -1.807, -1.916], [-3.832, 1.807, -1.916], [-3.832, -6.323, -0.639], [-3.832, -2.71, -0.639], [-6.387, -2.71, -0.639], [-1.278, -2.71, -0.639], [-3.832, 0.903, -0.639], [-2.555, -3.613, -0.639], [-2.555, 0.0, -0.639], [-5.11, 0.0, -0.639], [-2.555, -7.227, -0.639], [-5.11, -3.613, -0.639], [-2.555, -4.517, 0.639], [-2.555, -0.903, 0.639], [-5.11, -0.903, 0.639], [-5.11, 2.71, 0.639], [-5.11, -4.517, 0.639], [-1.278, -1.807, 0.639], [-3.832, -5.42, 0.639], [-3.832, 1.807, 0.639], [-6.387, -1.807, 0.639], [-3.832, -1.807, 0.639], [-1.278, -2.71, 1.916], [-3.832, -6.323, 1.916], [-3.832, 0.903, 1.916], [-6.387, -2.71, 1.916], [-3.832, -2.71, 1.916], [-2.555, -7.227, 1.916], [-2.555, -3.613, 1.916], [-5.11, -3.613, 1.916], [-5.11, 0.0, 1.916], [-2.555, 0.0, 1.916], [-5.11, 2.71, 3.194], [-2.555, -4.517, 3.194], [-5.11, -4.517, 3.194], [-5.11, -0.903, 3.194], [-2.555, -0.903, 3.194], [-6.387, -1.807, 3.194], [-1.278, -1.807, 3.194], [-3.832, -1.807, 3.194], [-3.832, 1.807, 3.194], [-3.832, -5.42, 3.194], [-6.388, -2.716, 4.468], [-2.555, -3.618, 4.463], [-3.83, 0.902, 4.473], [-3.831, -2.713, 4.469], [-2.555, -7.232, 4.462], [-3.831, -6.324, 4.475], [-1.282, -2.712, 4.477], [-5.107, -3.618, 4.462], [-5.108, 0.003, 4.461], [-2.553, -0.002, 4.464], [-2.549, -4.519, 5.748], [-6.382, -1.806, 5.732], [-5.108, -4.527, 5.748], [-5.108, -0.904, 5.746], [-5.107, 2.703, 5.75], [-3.83, -1.81, 5.737], [-2.557, -0.91, 5.748], [-3.825, -5.422, 5.743], [-3.83, 1.798, 5.746], [-1.278, -1.805, 5.745], [-5.102, -3.607, 6.987], [-2.555, -7.221, 6.992], [-5.106, 0.004, 7.002], [-2.55, -3.612, 7.004], [-3.825, -2.71, 7.012], [-6.384, -2.712, 7.013], [-2.555, -0.008, 7.022], [-3.834, -6.331, 7.022], [-3.832, 0.898, 7.027], [-1.274, -2.71, 7.03], [-6.389, -1.804, 8.302], [-3.833, -5.429, 8.302], [-2.561, -4.549, 8.32], [-3.829, -1.808, 8.31], [-5.111, -4.555, 8.318], [-1.29, -1.795, 8.325], [-2.556, -0.924, 8.339], [-5.11, -0.935, 8.324], [-5.118, 2.688, 8.336], [-3.834, 1.79, 8.331], [-5.106, -3.447, 9.316], [-2.544, -7.039, 9.335], [-5.109, 0.143, 9.381], [-2.575, -3.501, 9.412], [-3.848, -2.767, 9.53], [-1.291, -2.8, 9.555], [-6.373, -2.782, 9.546], [-2.564, 0.077, 9.563], [-3.854, 0.868, 9.565], [-3.81, -6.342, 9.57], [-1.432, -3.382, 11.49], [-2.505, -1.034, 11.683], [-3.503, -4.928, 11.765], [-4.414, 1.676, 12.208], [-5.671, -2.086, 12.281], [-3.504, -2.737, 13.26], [-2.299, 0.92, 13.324], [-1.272, -3.347, 14.201], [-2.595, -6.959, 14.241], [-3.347, -0.782, 14.91], [-4.618, -4.357, 14.949], [-4.341, 1.594, 15.075], [-5.625, -2.007, 15.098], [-5.305, -0.105, 16.782], [-6.592, -3.715, 16.77], [-1.216, -1.369, 16.858], [-2.5, -4.975, 16.865], [-3.218, 1.216, 17.548], [-4.499, -2.397, 17.557], [-1.022, 0.555, 18.506], [-2.297, -3.049, 18.508], [-5.21, -0.091, 19.469], [-6.487, -3.716, 19.465], [-2.094, -1.121, 20.144], [-3.377, -4.746, 20.136], [-3.126, 1.227, 20.261], [-4.402, -2.386, 20.238], [-4.086, -0.48, 21.95], [-5.325, -4.096, 21.958], [-5.094, 1.88, 22.092], [-6.366, -1.733, 22.07]]}, "structure_relaxed_in_r2scan": {"lattice_angstrom": [[-5.11, 3.613, 0.0], [-2.555, -7.227, 0.0], [0.019, 2.334, 36.992]], "species": ["Sn", "Sn", "Ni", "Ni", "Sn", "Sn", "Sn", "Sn", "Ni", "Ni", "N", "N", "N", "N", "N", "B", "B", "B", "B", "B", "N", "N", "N", "N", "B", "B", "N", "B", "B", "B", "N", "N", "N", "N", "N", "B", "B", "B", "B", "B", "N", "B", "N", "B", "N", "N", "B", "B", "N", "B", "N", "N", "N", "N", "B", "B", "N", "B", "B", "B", "N", "N", "N", "N", "N", "B", "B", "B", "B", "B", "N", "N", "N", "N", "N", "B", "B", "B", "B", "B", "N", "N", "N", "N", "N", "B", "B", "B", "B", "B", "N", "N", "N", "N", "N", "B", "B", "B", "B", "B", "N", "N", "N", "N", "N", "B", "B", "B", "B", "B", "N", "N", "N", "N", "N", "B", "B", "B", "B", "B", "N", "B", "N", "N", "B", "N", "N", "B", "B", "B", "N", "B", "N", "N", "N", "B", "N", "B", "B", "B", "B", "B", "B", "B", "N", "N", "B", "N", "N", "N", "B", "B", "N", "B", "N", "B", "N", "N", "N", "B", "B", "B", "B", "B", "N", "N", "N", "B", "N", "N", "Ni", "Sn", "Sn", "Sn", "Sn", "Ni", "Ni", "Sn", "Sn", "Sn", "Sn", "Ni", "Ni", "Ni", "Ni", "Sn", "Sn", "Sn", "Sn", "Ni", "Ni", "Sn", "Sn", "Sn", "Sn", "Ni", "Ni", "Ni", "Ni", "Sn", "Sn"], "cartesian_positions_angstrom": [[-3.219, -5.013, -14.232], [-1.999, -1.449, -14.106], [-4.771, 1.54, -13.298], [-6.165, -2.06, -13.193], [-4.054, -2.883, -12.247], [-2.604, 0.912, -12.278], [-5.951, -0.008, -11.694], [-7.404, -3.834, -11.699], [-2.973, -5.124, -11.434], [-2.156, -1.493, -11.382], [-5.129, -0.944, -9.598], [-2.547, -0.926, -9.528], [-5.069, 2.658, -9.539], [-2.555, -4.566, -9.521], [-5.126, -4.539, -9.518], [-1.277, -1.729, -9.508], [-3.846, -5.292, -9.481], [-3.814, -1.666, -9.485], [-6.405, -1.666, -9.37], [-3.797, 1.98, -9.316], [-3.831, -2.703, -8.34], [-3.828, 0.879, -8.312], [-1.276, 0.892, -8.331], [-1.272, -2.728, -8.322], [-2.538, 0.013, -8.334], [-2.56, -3.585, -8.338], [-6.387, -2.718, -8.31], [-5.101, -3.593, -8.326], [-5.115, 0.008, -8.323], [-2.559, -7.21, -8.317], [-2.549, -0.898, -7.023], [-2.558, -4.502, -7.018], [-5.106, -0.895, -7.023], [-5.109, 2.719, -7.022], [-5.109, -4.503, -7.012], [-1.275, -1.803, -7.027], [-3.832, -5.407, -7.024], [-3.826, -1.794, -7.022], [-3.829, 1.821, -6.999], [-6.389, -1.788, -7.007], [-1.275, -2.708, -5.753], [-2.556, -3.606, -5.744], [-3.832, -2.702, -5.749], [-2.551, -0.002, -5.746], [-3.833, -6.322, -5.756], [-3.828, 0.906, -5.75], [-5.108, 0.005, -5.742], [-2.556, -7.222, -5.745], [-6.387, -2.705, -5.752], [-5.106, -3.61, -5.741], [-2.549, -0.902, -4.47], [-5.114, -0.905, -4.472], [-5.109, 2.712, -4.472], [-2.557, -4.513, -4.47], [-1.275, -1.808, -4.469], [-3.83, -1.8, -4.466], [-5.107, -4.517, -4.468], [-3.83, -5.421, -4.47], [-6.392, -1.806, -4.467], [-3.832, 1.808, -4.465], [-3.832, -2.71, -3.194], [-3.832, 0.903, -3.194], [-1.278, -2.71, -3.194], [-3.832, -6.323, -3.194], [-6.387, -2.71, -3.194], [-2.555, 0.0, -3.194], [-5.11, -3.613, -3.194], [0.0, 0.0, -3.194], [-2.555, -3.613, -3.194], [-5.11, 0.0, -3.194], [-2.555, -0.903, -1.916], [-5.11, -4.517, -1.916], [-5.11, 2.71, -1.916], [-2.555, -4.517, -1.916], [-5.11, -0.903, -1.916], [-3.832, -5.42, -1.916], [-3.832, -1.807, -1.916], [-6.387, -1.807, -1.916], [-1.278, -1.807, -1.916], [-3.832, 1.807, -1.916], [-3.832, -6.323, -0.639], [-3.832, -2.71, -0.639], [-6.387, -2.71, -0.639], [-1.278, -2.71, -0.639], [-3.832, 0.903, -0.639], [-2.555, -3.613, -0.639], [-2.555, 0.0, -0.639], [-5.11, 0.0, -0.639], [-2.555, -7.227, -0.639], [-5.11, -3.613, -0.639], [-2.555, -4.517, 0.639], [-2.555, -0.903, 0.639], [-5.11, -0.903, 0.639], [-5.11, 2.71, 0.639], [-5.11, -4.517, 0.639], [-1.278, -1.807, 0.639], [-3.832, -5.42, 0.639], [-3.832, 1.807, 0.639], [-6.387, -1.807, 0.639], [-3.832, -1.807, 0.639], [-1.278, -2.71, 1.916], [-3.832, -6.323, 1.916], [-3.832, 0.903, 1.916], [-6.387, -2.71, 1.916], [-3.832, -2.71, 1.916], [-2.555, -7.227, 1.916], [-2.555, -3.613, 1.916], [-5.11, -3.613, 1.916], [-5.11, 0.0, 1.916], [-2.555, 0.0, 1.916], [-5.11, 2.71, 3.194], [-2.555, -4.517, 3.194], [-5.11, -4.517, 3.194], [-5.11, -0.903, 3.194], [-2.555, -0.903, 3.194], [-6.387, -1.807, 3.194], [-1.278, -1.807, 3.194], [-3.832, -1.807, 3.194], [-3.832, 1.807, 3.194], [-3.832, -5.42, 3.194], [-6.385, -2.712, 4.462], [-2.554, -3.612, 4.471], [-3.834, 0.901, 4.466], [-3.834, -2.712, 4.462], [-2.553, -7.229, 4.471], [-3.83, -6.325, 4.467], [-1.278, -2.707, 4.471], [-5.109, -3.617, 4.469], [-5.112, -0.0, 4.474], [-2.555, 0.0, 4.473], [-2.554, -4.521, 5.744], [-6.386, -1.809, 5.741], [-5.107, -4.525, 5.744], [-5.107, -0.91, 5.748], [-5.115, 2.706, 5.751], [-3.824, -1.81, 5.742], [-2.552, -0.903, 5.75], [-3.83, -5.427, 5.75], [-3.835, 1.802, 5.747], [-1.282, -1.813, 5.76], [-5.103, -3.611, 6.996], [-2.559, -7.219, 7.006], [-5.102, 0.007, 7.017], [-2.556, -3.613, 7.016], [-3.83, -2.706, 7.007], [-6.382, -2.712, 7.008], [-2.559, -0.002, 7.04], [-3.835, -6.324, 7.025], [-3.831, 0.91, 7.021], [-1.278, -2.716, 7.036], [-6.385, -1.792, 8.325], [-3.824, -5.42, 8.333], [-2.552, -4.535, 8.32], [-3.828, -1.791, 8.33], [-5.104, -4.546, 8.316], [-1.291, -1.774, 8.341], [-2.556, -0.908, 8.334], [-5.11, -0.917, 8.325], [-5.112, 2.702, 8.329], [-3.83, 1.801, 8.349], [-5.106, -3.434, 9.311], [-2.536, -7.042, 9.354], [-5.107, 0.15, 9.416], [-2.572, -3.499, 9.444], [-3.85, -2.76, 9.523], [-1.288, -2.773, 9.546], [-6.373, -2.771, 9.54], [-2.554, 0.076, 9.59], [-3.84, 0.878, 9.558], [-3.797, -6.337, 9.581], [-1.38, -3.353, 11.479], [-2.465, -0.987, 11.706], [-3.401, -4.904, 11.789], [-4.375, 1.726, 12.202], [-5.501, -1.946, 12.29], [-3.388, -2.73, 13.284], [-2.227, 0.984, 13.33], [-1.155, -3.302, 14.247], [-2.486, -6.925, 14.181], [-3.271, -0.729, 14.896], [-4.525, -4.336, 14.983], [-4.23, 1.65, 15.048], [-5.516, -1.99, 15.086], [-5.239, -0.063, 16.768], [-6.518, -3.674, 16.782], [-1.131, -1.327, 16.846], [-2.404, -4.944, 16.856], [-3.132, 1.25, 17.56], [-4.4, -2.35, 17.577], [-0.92, 0.589, 18.516], [-2.19, -3.013, 18.51], [-5.096, -0.06, 19.476], [-6.363, -3.684, 19.475], [-1.989, -1.088, 20.164], [-3.272, -4.709, 20.16], [-2.978, 1.252, 20.307], [-4.242, -2.346, 20.273], [-4.058, -0.398, 22.01], [-5.262, -4.037, 21.985], [-5.015, 1.934, 22.096], [-6.278, -1.675, 22.057]]}}, {"contact_face": "(31-1)", "contact_strains_percent": [6.6, -6.4], "area_angstrom2": 46.2, "formula": "B80N80Ni14Sn20", "electron_barrier_eV": 1.75, "hole_barrier_eV": 4.03, "interface_energy_J_per_m2": 3.83, "rough_electron_barriers_at_the_semiconductors_upper_and_lower_faces_from_the_field_in_its_middle_eV": [1.66, 1.84], "k_mesh": [4, 4, 1], "largest_force_eV_per_angstrom": 0.307, "relaxation_settled": true, "thickest_mixed_layer_angstrom": 0.0, "contact_atoms": 34, "contact_atoms_over_3.6_angstrom_from_the_semiconductors": 24, "structure_from_the_learned_potential": {"lattice_angstrom": [[-5.11, -3.613, 0.0], [2.555, -7.227, 0.0], [-0.936, -0.386, 35.363]], "species": ["Sn", "Sn", "Ni", "Ni", "Ni", "Sn", "Sn", "Sn", "Sn", "Ni", "N", "N", "N", "N", "N", "B", "B", "B", "B", "B", "N", "N", "N", "N", "B", "B", "B", "N", "B", "B", "N", "N", "N", "N", "N", "B", "B", "B", "B", "B", "B", "B", "N", "B", "N", "N", "N", "N", "B", "B", "N", "N", "B", "B", "N", "N", "N", "B", "B", "B", "N", "N", "N", "N", "N", "B", "B", "B", "B", "B", "N", "N", "N", "N", "N", "B", "B", "B", "B", "B", "N", "N", "N", "N", "N", "B", "B", "B", "B", "B", "N", "N", "N", "N", "N", "B", "B", "B", "B", "B", "N", "N", "N", "N", "N", "B", "B", "B", "B", "B", "N", "N", "N", "N", "N", "B", "B", "B", "B", "B", "B", "B", "B", "B", "B", "N", "N", "N", "N", "N", "N", "N", "B", "B", "B", "N", "B", "N", "B", "N", "B", "B", "B", "B", "B", "N", "N", "N", "N", "N", "B", "B", "B", "B", "B", "N", "N", "N", "N", "N", "B", "B", "B", "B", "B", "N", "N", "N", "N", "N", "Ni", "Sn", "Sn", "Sn", "Sn", "Ni", "Ni", "Ni", "Sn", "Sn", "Sn", "Ni", "Sn", "Ni", "Sn", "Ni", "Sn", "Sn", "Ni", "Sn", "Ni", "Sn", "Ni", "Sn"], "cartesian_positions_angstrom": [[-0.117, -3.002, -14.738], [-0.288, -8.02, -14.424], [-2.91, -7.799, -14.543], [-3.458, -5.097, -13.492], [-1.749, -9.424, -12.926], [0.703, -5.585, -12.794], [-1.992, -3.282, -12.369], [-2.295, -6.921, -12.121], [-0.072, -0.721, -11.915], [0.001, -7.965, -11.734], [0.001, -8.222, -9.648], [0.022, -1.015, -9.605], [-2.545, -4.602, -9.587], [0.003, -4.596, -9.579], [-2.561, -8.198, -9.578], [-1.291, -8.884, -9.369], [-1.283, -1.683, -9.365], [1.275, -5.257, -9.35], [-1.265, -5.268, -9.356], [-3.796, -5.293, -9.341], [-3.828, -2.757, -8.347], [-1.272, -6.376, -8.34], [1.288, -6.373, -8.345], [-1.278, -2.758, -8.345], [0.01, -7.239, -8.328], [-2.554, -3.644, -8.318], [0.006, -3.645, -8.323], [-3.824, -6.378, -8.33], [-2.545, -10.854, -8.312], [-2.551, -7.255, -8.306], [0.003, -8.139, -7.041], [0.006, -0.922, -7.039], [-2.553, -4.536, -7.033], [0.001, -4.528, -7.023], [-2.549, -8.147, -7.024], [-1.273, -9.036, -6.992], [-1.276, -1.809, -6.993], [-1.274, -5.428, -6.984], [-3.826, -5.43, -6.992], [1.282, -5.42, -6.985], [0.001, -7.226, -5.742], [-2.553, -3.62, -5.745], [-1.277, -9.945, -5.754], [-2.558, -10.841, -5.747], [1.275, -6.328, -5.754], [-1.278, -6.331, -5.747], [-1.278, -2.715, -5.755], [-3.829, -6.33, -5.752], [-2.551, -7.235, -5.736], [0.002, -3.617, -5.731], [-2.549, -4.516, -4.478], [-0.005, -8.13, -4.482], [-1.279, -9.034, -4.461], [-1.28, -1.805, -4.464], [-2.557, -8.132, -4.472], [0.002, -0.906, -4.481], [0.004, -4.524, -4.471], [-3.825, -5.419, -4.461], [-1.274, -5.42, -4.458], [1.281, -5.424, -4.461], [-1.278, -6.323, -3.194], [-1.278, -2.71, -3.194], [1.278, -6.323, -3.194], [-3.832, -6.323, -3.194], [-1.278, -9.936, -3.194], [0.0, -3.613, -3.194], [0.0, 0.0, -3.194], [-2.555, -7.227, -3.194], [-2.555, -3.613, -3.194], [0.0, -7.227, -3.194], [0.0, -4.517, -1.916], [0.0, -0.903, -1.916], [-2.555, -8.13, -1.916], [-2.555, -4.517, -1.916], [0.0, -8.13, -1.916], [-3.832, -5.42, -1.916], [-1.278, -9.033, -1.916], [-1.278, -5.42, -1.916], [-1.278, -1.807, -1.916], [1.278, -5.42, -1.916], [-3.832, -6.323, -0.639], [-1.278, -9.936, -0.639], [-1.278, -6.323, -0.639], [-1.278, -2.71, -0.639], [1.278, -6.323, -0.639], [-2.555, -3.613, -0.639], [0.0, -7.227, -0.639], [0.0, -3.613, -0.639], [2.555, -7.227, -0.639], [-2.555, -7.227, -0.639], [-2.555, -4.517, 0.639], [0.0, -8.13, 0.639], [0.0, -4.517, 0.639], [0.0, -0.903, 0.639], [-2.555, -8.13, 0.639], [-1.278, -1.807, 0.639], [1.278, -5.42, 0.639], [-3.832, -5.42, 0.639], [-1.278, -9.033, 0.639], [-1.278, -5.42, 0.639], [-1.278, -2.71, 1.916], [1.278, -6.323, 1.916], [-3.832, -6.323, 1.916], [-1.278, -9.936, 1.916], [-1.278, -6.323, 1.916], [2.555, -7.227, 1.916], [-2.555, -7.227, 1.916], [-2.555, -3.613, 1.916], [0.0, -7.227, 1.916], [0.0, -3.613, 1.916], [0.0, -0.903, 3.194], [-2.555, -8.13, 3.194], [-2.555, -4.517, 3.194], [0.0, -8.13, 3.194], [0.0, -4.517, 3.194], [-1.278, -9.033, 3.194], [-1.278, -5.42, 3.194], [-1.278, -1.807, 3.194], [1.278, -5.42, 3.194], [-3.832, -5.42, 3.194], [0.001, -3.618, 4.46], [-2.55, -3.616, 4.463], [-2.554, -7.228, 4.46], [0.005, -7.229, 4.462], [-2.548, -10.841, 4.463], [-3.834, -6.328, 4.474], [-1.274, -2.712, 4.476], [1.282, -6.326, 4.477], [-1.276, -6.33, 4.474], [-1.273, -9.94, 4.476], [0.005, -4.521, 5.75], [-2.552, -4.524, 5.754], [1.278, -5.426, 5.742], [-3.826, -5.429, 5.743], [-1.271, -1.81, 5.74], [-2.554, -8.141, 5.751], [-1.271, -5.423, 5.736], [0.005, -8.134, 5.758], [-1.27, -9.037, 5.74], [0.007, -0.911, 5.752], [0.01, -3.616, 6.985], [-2.547, -3.62, 6.994], [-2.546, -10.846, 6.991], [-2.552, -7.234, 6.991], [0.005, -7.226, 6.991], [-3.825, -6.337, 7.032], [-1.272, -2.723, 7.027], [-1.276, -6.338, 7.026], [1.287, -6.34, 7.036], [-1.27, -9.951, 7.039], [1.282, -5.43, 8.302], [-1.272, -1.829, 8.322], [-1.269, -5.443, 8.322], [-3.826, -5.443, 8.323], [-1.271, -9.048, 8.32], [0.01, -4.565, 8.334], [0.005, -0.943, 8.345], [-2.552, -4.565, 8.337], [-2.548, -8.185, 8.348], [0.003, -8.179, 8.344], [0.021, -3.457, 9.337], [-2.56, -7.078, 9.361], [-2.542, -3.476, 9.352], [-0.02, -7.093, 9.36], [-2.538, -10.705, 9.365], [-1.264, -2.805, 9.571], [-1.28, -6.407, 9.583], [-3.825, -6.4, 9.579], [1.274, -6.422, 9.61], [-3.819, -2.798, 9.659], [-1.243, -9.414, 11.75], [1.372, -5.705, 11.859], [-1.509, -3.185, 12.283], [-1.791, -6.892, 12.474], [-4.531, -4.508, 12.844], [0.514, -7.898, 12.962], [-0.332, -5.061, 13.53], [-0.888, -2.273, 14.646], [-0.946, -9.314, 14.5], [-3.707, -7.116, 14.793], [0.95, -6.748, 15.209], [-4.349, -4.284, 15.58], [-1.785, -4.574, 15.549], [-2.512, -8.79, 16.375], [-0.631, -2.21, 17.208], [-3.172, -6.068, 17.164], [-0.829, -7.219, 17.482], [-3.881, -3.277, 17.932], [-1.539, -4.453, 18.245], [1.027, -4.68, 18.239], [-2.217, -1.698, 19.051], [-2.922, -5.929, 19.868], [-0.346, -6.232, 19.84], [2.011, -7.37, 20.196]]}, "structure_relaxed_in_r2scan": {"lattice_angstrom": [[-5.11, -3.613, 0.0], [2.555, -7.227, 0.0], [-1.202, -0.567, 35.43]], "species": ["Sn", "Sn", "Ni", "Ni", "Ni", "Sn", "Sn", "Sn", "Sn", "Ni", "N", "N", "N", "N", "N", "B", "B", "B", "B", "B", "N", "N", "N", "N", "B", "B", "B", "N", "B", "B", "N", "N", "N", "N", "N", "B", "B", "B", "B", "B", "B", "B", "N", "B", "N", "N", "N", "N", "B", "B", "N", "N", "B", "B", "N", "N", "N", "B", "B", "B", "N", "N", "N", "N", "N", "B", "B", "B", "B", "B", "N", "N", "N", "N", "N", "B", "B", "B", "B", "B", "N", "N", "N", "N", "N", "B", "B", "B", "B", "B", "N", "N", "N", "N", "N", "B", "B", "B", "B", "B", "N", "N", "N", "N", "N", "B", "B", "B", "B", "B", "N", "N", "N", "N", "N", "B", "B", "B", "B", "B", "B", "B", "B", "B", "B", "N", "N", "N", "N", "N", "N", "N", "B", "B", "B", "N", "B", "N", "B", "N", "B", "B", "B", "B", "B", "N", "N", "N", "N", "N", "B", "B", "B", "B", "B", "N", "N", "N", "N", "N", "B", "B", "B", "B", "B", "N", "N", "N", "N", "N", "Ni", "Sn", "Sn", "Sn", "Sn", "Ni", "Ni", "Ni", "Sn", "Sn", "Sn", "Ni", "Sn", "Ni", "Sn", "Ni", "Sn", "Sn", "Ni", "Sn", "Ni", "Sn", "Ni", "Sn"], "cartesian_positions_angstrom": [[-0.061, -3.004, -14.694], [-0.16, -8.006, -14.382], [-2.796, -7.708, -14.518], [-3.377, -5.161, -13.527], [-1.693, -9.402, -12.918], [0.781, -5.522, -12.734], [-1.938, -3.366, -12.386], [-2.137, -6.924, -12.085], [-0.04, -0.704, -12.0], [0.088, -8.201, -11.561], [-0.006, -8.158, -9.549], [0.024, -0.963, -9.567], [-2.557, -4.562, -9.543], [-0.01, -4.561, -9.553], [-2.576, -8.166, -9.54], [-1.294, -8.857, -9.413], [-1.289, -1.667, -9.439], [1.264, -5.228, -9.363], [-1.279, -5.252, -9.382], [-3.812, -5.249, -9.34], [-3.836, -2.712, -8.341], [-1.277, -6.334, -8.322], [1.277, -6.333, -8.328], [-1.282, -2.717, -8.338], [0.0, -7.201, -8.338], [-2.559, -3.596, -8.342], [-0.004, -3.602, -8.346], [-3.834, -6.331, -8.312], [-2.552, -10.822, -8.342], [-2.559, -7.212, -8.329], [-0.002, -8.123, -7.029], [-0.005, -0.897, -7.03], [-2.554, -4.509, -7.015], [-0.001, -4.513, -7.015], [-2.554, -8.125, -7.017], [-1.278, -9.024, -7.017], [-1.282, -1.798, -7.024], [-1.279, -5.41, -7.009], [-3.833, -5.403, -7.008], [1.279, -5.406, -7.011], [0.003, -7.223, -5.751], [-2.561, -3.614, -5.749], [-1.28, -9.933, -5.748], [-2.556, -10.838, -5.753], [1.279, -6.318, -5.752], [-1.276, -6.323, -5.747], [-1.282, -2.712, -5.756], [-3.834, -6.318, -5.755], [-2.555, -7.223, -5.75], [-0.002, -3.611, -5.748], [-2.561, -4.517, -4.468], [0.006, -8.126, -4.472], [-1.274, -9.028, -4.469], [-1.278, -1.81, -4.475], [-2.552, -8.123, -4.47], [-0.005, -0.9, -4.472], [0.001, -4.515, -4.469], [-3.839, -5.422, -4.471], [-1.278, -5.416, -4.469], [1.281, -5.416, -4.468], [-1.278, -6.323, -3.194], [-1.278, -2.71, -3.194], [1.278, -6.323, -3.194], [-3.832, -6.323, -3.194], [-1.278, -9.936, -3.194], [0.0, -3.613, -3.194], [0.0, 0.0, -3.194], [-2.555, -7.227, -3.194], [-2.555, -3.613, -3.194], [0.0, -7.227, -3.194], [0.0, -4.517, -1.916], [0.0, -0.903, -1.916], [-2.555, -8.13, -1.916], [-2.555, -4.517, -1.916], [0.0, -8.13, -1.916], [-3.832, -5.42, -1.916], [-1.278, -9.033, -1.916], [-1.278, -5.42, -1.916], [-1.278, -1.807, -1.916], [1.278, -5.42, -1.916], [-3.832, -6.323, -0.639], [-1.278, -9.936, -0.639], [-1.278, -6.323, -0.639], [-1.278, -2.71, -0.639], [1.278, -6.323, -0.639], [-2.555, -3.613, -0.639], [0.0, -7.227, -0.639], [0.0, -3.613, -0.639], [2.555, -7.227, -0.639], [-2.555, -7.227, -0.639], [-2.555, -4.517, 0.639], [0.0, -8.13, 0.639], [0.0, -4.517, 0.639], [0.0, -0.903, 0.639], [-2.555, -8.13, 0.639], [-1.278, -1.807, 0.639], [1.278, -5.42, 0.639], [-3.832, -5.42, 0.639], [-1.278, -9.033, 0.639], [-1.278, -5.42, 0.639], [-1.278, -2.71, 1.916], [1.278, -6.323, 1.916], [-3.832, -6.323, 1.916], [-1.278, -9.936, 1.916], [-1.278, -6.323, 1.916], [2.555, -7.227, 1.916], [-2.555, -7.227, 1.916], [-2.555, -3.613, 1.916], [0.0, -7.227, 1.916], [0.0, -3.613, 1.916], [0.0, -0.903, 3.194], [-2.555, -8.13, 3.194], [-2.555, -4.517, 3.194], [0.0, -8.13, 3.194], [0.0, -4.517, 3.194], [-1.278, -9.033, 3.194], [-1.278, -5.42, 3.194], [-1.278, -1.807, 3.194], [1.278, -5.42, 3.194], [-3.832, -5.42, 3.194], [0.003, -3.613, 4.466], [-2.552, -3.612, 4.468], [-2.551, -7.228, 4.471], [0.0, -7.229, 4.47], [-2.553, -10.838, 4.467], [-3.828, -6.324, 4.468], [-1.274, -2.708, 4.469], [1.277, -6.323, 4.472], [-1.275, -6.322, 4.468], [-1.275, -9.934, 4.474], [0.0, -4.513, 5.75], [-2.549, -4.516, 5.749], [1.275, -5.42, 5.749], [-3.824, -5.422, 5.746], [-1.269, -1.807, 5.747], [-2.554, -8.135, 5.753], [-1.275, -5.423, 5.749], [0.008, -8.129, 5.756], [-1.272, -9.03, 5.752], [0.009, -0.902, 5.747], [0.006, -3.603, 7.011], [-2.542, -3.606, 7.012], [-2.541, -10.835, 7.01], [-2.554, -7.222, 7.016], [-0.001, -7.216, 7.014], [-3.826, -6.318, 7.015], [-1.27, -2.699, 7.018], [-1.279, -6.32, 7.021], [1.287, -6.328, 7.022], [-1.266, -9.933, 7.032], [1.277, -5.416, 8.334], [-1.258, -1.793, 8.345], [-1.271, -5.405, 8.346], [-3.819, -5.412, 8.349], [-1.275, -9.022, 8.349], [0.011, -4.532, 8.327], [0.018, -0.907, 8.324], [-2.551, -4.522, 8.326], [-2.554, -8.151, 8.343], [0.006, -8.152, 8.326], [0.021, -3.423, 9.353], [-2.547, -7.048, 9.401], [-2.53, -3.442, 9.386], [-0.013, -7.064, 9.368], [-2.546, -10.68, 9.382], [-1.253, -2.756, 9.539], [-1.265, -6.361, 9.546], [-3.823, -6.364, 9.554], [1.272, -6.39, 9.565], [-3.826, -2.764, 9.608], [-1.366, -9.462, 11.672], [1.275, -5.781, 12.002], [-1.704, -3.313, 12.351], [-1.921, -6.93, 12.53], [-4.666, -4.628, 12.82], [0.379, -7.998, 12.952], [-0.462, -5.108, 13.64], [-1.044, -2.397, 14.66], [-1.128, -9.407, 14.51], [-3.803, -7.19, 14.8], [0.779, -6.897, 15.238], [-4.524, -4.356, 15.627], [-1.948, -4.662, 15.628], [-2.692, -8.919, 16.421], [-0.77, -2.323, 17.255], [-3.302, -6.227, 17.18], [-0.969, -7.362, 17.525], [-4.055, -3.39, 18.018], [-1.719, -4.545, 18.334], [0.867, -4.821, 18.318], [-2.355, -1.836, 19.129], [-3.062, -6.088, 19.919], [-0.471, -6.417, 19.922], [1.883, -7.524, 20.277]]}}, {"contact_face": "(11-1)", "contact_strains_percent": [0.8, -6.1], "area_angstrom2": 36.9, "formula": "B64N64Ni9Sn16", "electron_barrier_eV": 2.79, "hole_barrier_eV": 2.99, "interface_energy_J_per_m2": 3.66, "k_mesh": [4, 4, 1], "largest_force_eV_per_angstrom": 0.185, "relaxation_settled": true, "thickest_mixed_layer_angstrom": 0.0, "contact_atoms": 25, "contact_atoms_over_3.6_angstrom_from_the_semiconductors": 19, "structure_from_the_learned_potential": {"lattice_angstrom": [[5.11, 3.613, 0.0], [-5.11, 3.613, 0.0], [0.549, 0.557, 35.149]], "species": ["Ni", "Ni", "Ni", "Sn", "Sn", "Sn", "Sn", "N", "N", "N", "N", "B", "B", "B", "B", "B", "N", "N", "B", "B", "N", "N", "B", "N", "N", "N", "N", "B", "B", "B", "B", "N", "B", "B", "B", "N", "B", "N", "N", "B", "B", "B", "N", "N", "B", "N", "N", "N", "N", "N", "N", "B", "B", "B", "B", "N", "N", "N", "N", "B", "B", "B", "B", "N", "N", "N", "N", "B", "B", "B", "B", "N", "N", "N", "N", "B", "B", "B", "B", "N", "N", "N", "N", "B", "B", "B", "B", "N", "N", "N", "N", "B", "B", "B", "B", "B", "B", "N", "N", "N", "N", "B", "B", "N", "N", "B", "B", "N", "N", "B", "B", "B", "B", "B", "N", "B", "N", "N", "N", "B", "B", "N", "N", "B", "N", "N", "B", "B", "B", "B", "B", "N", "N", "N", "N", "Sn", "Sn", "Sn", "Sn", "Ni", "Ni", "Ni", "Sn", "Sn", "Sn", "Sn", "Ni", "Ni", "Ni", "Sn", "Sn", "Sn", "Sn"], "cartesian_positions_angstrom": [[-2.42, 4.43, -15.258], [1.978, 3.451, -14.784], [1.212, 6.146, -14.373], [0.579, 1.45, -13.874], [-1.217, 6.031, -13.48], [-1.875, 3.163, -12.76], [1.328, 4.324, -12.41], [-0.004, 2.629, -9.571], [2.55, 2.632, -9.573], [-0.003, 6.25, -9.573], [-2.558, 2.634, -9.57], [1.27, 5.583, -9.355], [-1.28, 5.592, -9.344], [-1.281, 1.976, -9.337], [1.274, 1.977, -9.337], [-0.004, 3.601, -8.326], [-1.282, 4.482, -8.326], [-3.836, 4.478, -8.326], [-2.558, 3.601, -8.326], [-0.005, -0.012, -8.328], [-1.283, 0.866, -8.326], [1.273, 4.482, -8.328], [2.55, 3.601, -8.326], [-0.004, 2.7, -7.014], [0.0, 6.314, -7.02], [-2.557, 2.703, -7.015], [2.548, 2.697, -7.019], [1.272, 1.8, -6.991], [1.278, 5.416, -6.997], [-1.278, 5.42, -6.993], [-1.281, 1.801, -6.991], [1.276, 4.506, -5.748], [2.554, 3.604, -5.739], [-0.001, 3.606, -5.734], [-0.0, -0.01, -5.736], [-1.278, 4.507, -5.748], [-2.554, 3.606, -5.733], [1.276, 0.89, -5.745], [-1.279, 0.891, -5.745], [1.277, 5.415, -4.461], [-1.277, 5.416, -4.461], [-1.276, 1.805, -4.46], [2.554, 2.707, -4.468], [-0.001, 6.319, -4.466], [1.278, 1.802, -4.46], [-2.557, 2.705, -4.466], [0.001, 2.707, -4.467], [1.278, 4.517, -3.194], [-1.278, 4.517, -3.194], [-1.278, 0.903, -3.194], [1.278, 0.903, -3.194], [-2.555, 3.613, -3.194], [0.0, 0.0, -3.194], [0.0, 3.613, -3.194], [2.555, 3.613, -3.194], [-2.555, 2.71, -1.916], [0.0, 6.323, -1.916], [0.0, 2.71, -1.916], [2.555, 2.71, -1.916], [-1.278, 5.42, -1.916], [1.278, 1.807, -1.916], [1.278, 5.42, -1.916], [-1.278, 1.807, -1.916], [-1.278, 4.517, -0.639], [1.278, 0.903, -0.639], [1.278, 4.517, -0.639], [-1.278, 0.903, -0.639], [-5.11, 3.613, -0.639], [2.555, 3.613, -0.639], [-2.555, 3.613, -0.639], [0.0, 3.613, -0.639], [0.0, 6.323, 0.639], [2.555, 2.71, 0.639], [-2.555, 2.71, 0.639], [0.0, 2.71, 0.639], [1.278, 1.807, 0.639], [-1.278, 1.807, 0.639], [-1.278, 5.42, 0.639], [1.278, 5.42, 0.639], [1.278, 0.903, 1.916], [-1.278, 0.903, 1.916], [-1.278, 4.517, 1.916], [1.278, 4.517, 1.916], [2.555, 3.613, 1.916], [0.0, 3.613, 1.916], [-5.11, 3.613, 1.916], [-2.555, 3.613, 1.916], [2.555, 2.71, 3.194], [0.0, 2.71, 3.194], [0.0, 6.323, 3.194], [-2.555, 2.71, 3.194], [-1.278, 1.807, 3.194], [1.278, 5.42, 3.194], [1.278, 1.807, 3.194], [-1.278, 5.42, 3.194], [-0.001, 3.611, 4.46], [-2.555, 3.609, 4.458], [-1.28, 4.514, 4.464], [1.278, 0.902, 4.468], [1.276, 4.514, 4.468], [-1.278, 0.903, 4.47], [2.556, 3.612, 4.46], [-0.0, -0.002, 4.465], [-0.002, 2.7, 5.746], [-2.556, 2.702, 5.746], [1.278, 1.804, 5.734], [-1.278, 5.418, 5.731], [2.553, 2.705, 5.743], [-0.001, 6.316, 5.752], [1.275, 5.415, 5.737], [-1.277, 1.797, 5.744], [-2.555, 3.615, 6.982], [-0.0, 3.612, 6.989], [2.556, 3.615, 7.007], [-1.276, 4.513, 7.012], [-0.006, -0.002, 7.016], [1.274, 0.897, 7.015], [1.271, 4.511, 7.017], [-1.278, 0.897, 7.025], [1.288, 1.817, 8.289], [-1.281, 5.436, 8.298], [2.553, 2.697, 8.309], [-2.561, 2.663, 8.311], [1.264, 5.41, 8.316], [0.003, 2.678, 8.327], [-0.001, 6.304, 8.331], [-1.276, 1.774, 8.345], [-2.541, 3.761, 9.28], [-0.002, 3.787, 9.334], [2.556, 3.718, 9.506], [-0.013, 0.104, 9.518], [-1.292, 4.433, 9.538], [-3.798, 4.473, 9.543], [1.256, 4.478, 9.561], [3.829, 4.476, 9.567], [2.19, 2.043, 11.426], [0.419, 6.247, 11.741], [-0.408, 3.594, 12.623], [2.969, 4.706, 12.98], [-2.869, 3.718, 13.191], [1.537, 2.679, 13.9], [0.835, 5.343, 14.236], [0.185, 0.676, 14.742], [-1.61, 5.275, 15.01], [-2.448, 2.506, 15.851], [0.893, 3.526, 16.199], [0.226, 6.124, 16.705], [-0.522, 1.54, 17.08], [-1.27, 4.178, 17.447], [3.186, 3.186, 18.01], [-3.717, 4.187, 18.312], [0.57, 5.016, 19.177], [-1.199, 2.397, 19.429]]}, "structure_relaxed_in_r2scan": {"lattice_angstrom": [[5.11, 3.613, 0.0], [-5.11, 3.613, 0.0], [0.606, 0.355, 34.732]], "species": ["Ni", "Ni", "Ni", "Sn", "Sn", "Sn", "Sn", "N", "N", "N", "N", "B", "B", "B", "B", "B", "N", "N", "B", "B", "N", "N", "B", "N", "N", "N", "N", "B", "B", "B", "B", "N", "B", "B", "B", "N", "B", "N", "N", "B", "B", "B", "N", "N", "B", "N", "N", "N", "N", "N", "N", "B", "B", "B", "B", "N", "N", "N", "N", "B", "B", "B", "B", "N", "N", "N", "N", "B", "B", "B", "B", "N", "N", "N", "N", "B", "B", "B", "B", "N", "N", "N", "N", "B", "B", "B", "B", "N", "N", "N", "N", "B", "B", "B", "B", "B", "B", "N", "N", "N", "N", "B", "B", "N", "N", "B", "B", "N", "N", "B", "B", "B", "B", "B", "N", "B", "N", "N", "N", "B", "B", "N", "N", "B", "N", "N", "B", "B", "B", "B", "B", "N", "N", "N", "N", "Sn", "Sn", "Sn", "Sn", "Ni", "Ni", "Ni", "Sn", "Sn", "Sn", "Sn", "Ni", "Ni", "Ni", "Sn", "Sn", "Sn", "Sn"], "cartesian_positions_angstrom": [[-2.477, 4.682, -14.745], [1.889, 3.722, -14.201], [1.221, 6.385, -13.764], [0.5, 1.692, -13.411], [-1.238, 6.278, -13.02], [-1.835, 3.395, -12.316], [1.244, 4.553, -11.865], [0.009, 2.639, -9.561], [2.551, 2.647, -9.572], [-0.011, 6.294, -9.572], [-2.529, 2.675, -9.575], [1.274, 5.525, -9.537], [-1.269, 5.614, -9.359], [-1.267, 1.987, -9.34], [1.283, 1.977, -9.334], [0.013, 3.63, -8.342], [-1.269, 4.506, -8.33], [-3.826, 4.491, -8.322], [-2.546, 3.619, -8.345], [0.004, -0.0, -8.351], [-1.277, 0.887, -8.322], [1.284, 4.507, -8.341], [2.55, 3.628, -8.342], [0.005, 2.711, -7.018], [0.004, 6.325, -7.026], [-2.549, 2.712, -7.028], [2.558, 2.711, -7.019], [1.282, 1.811, -7.0], [1.282, 5.424, -7.034], [-1.27, 5.429, -7.008], [-1.275, 1.814, -7.003], [1.282, 4.518, -5.754], [2.556, 3.614, -5.747], [0.006, 3.614, -5.748], [0.005, -0.005, -5.75], [-1.275, 4.515, -5.75], [-2.553, 3.611, -5.752], [1.28, 0.901, -5.745], [-1.273, 0.901, -5.748], [1.278, 5.421, -4.472], [-1.278, 5.42, -4.469], [-1.276, 1.807, -4.468], [2.555, 2.71, -4.469], [-0.001, 6.322, -4.47], [1.278, 1.808, -4.466], [-2.554, 2.71, -4.472], [0.001, 2.711, -4.47], [1.278, 4.517, -3.194], [-1.278, 4.517, -3.194], [-1.278, 0.903, -3.194], [1.278, 0.903, -3.194], [-2.555, 3.613, -3.194], [0.0, 0.0, -3.194], [0.0, 3.613, -3.194], [2.555, 3.613, -3.194], [-2.555, 2.71, -1.916], [0.0, 6.323, -1.916], [0.0, 2.71, -1.916], [2.555, 2.71, -1.916], [-1.278, 5.42, -1.916], [1.278, 1.807, -1.916], [1.278, 5.42, -1.916], [-1.278, 1.807, -1.916], [-1.278, 4.517, -0.639], [1.278, 0.903, -0.639], [1.278, 4.517, -0.639], [-1.278, 0.903, -0.639], [-5.11, 3.613, -0.639], [2.555, 3.613, -0.639], [-2.555, 3.613, -0.639], [0.0, 3.613, -0.639], [0.0, 6.323, 0.639], [2.555, 2.71, 0.639], [-2.555, 2.71, 0.639], [0.0, 2.71, 0.639], [1.278, 1.807, 0.639], [-1.278, 1.807, 0.639], [-1.278, 5.42, 0.639], [1.278, 5.42, 0.639], [1.278, 0.903, 1.916], [-1.278, 0.903, 1.916], [-1.278, 4.517, 1.916], [1.278, 4.517, 1.916], [2.555, 3.613, 1.916], [0.0, 3.613, 1.916], [-5.11, 3.613, 1.916], [-2.555, 3.613, 1.916], [2.555, 2.71, 3.194], [0.0, 2.71, 3.194], [0.0, 6.323, 3.194], [-2.555, 2.71, 3.194], [-1.278, 1.807, 3.194], [1.278, 5.42, 3.194], [1.278, 1.807, 3.194], [-1.278, 5.42, 3.194], [-0.001, 3.617, 4.465], [-2.555, 3.616, 4.464], [-1.279, 4.518, 4.467], [1.278, 0.905, 4.469], [1.277, 4.518, 4.47], [-1.276, 0.905, 4.471], [2.556, 3.616, 4.469], [0.001, 0.003, 4.47], [0.0, 2.712, 5.745], [-2.554, 2.712, 5.744], [1.279, 1.811, 5.743], [-1.277, 5.427, 5.741], [2.555, 2.714, 5.746], [0.0, 6.327, 5.75], [1.275, 5.424, 5.746], [-1.276, 1.806, 5.751], [-2.552, 3.624, 6.991], [0.004, 3.623, 7.002], [2.556, 3.624, 7.024], [-1.273, 4.524, 7.009], [-0.004, 0.009, 7.027], [1.28, 0.907, 7.015], [1.275, 4.524, 7.019], [-1.278, 0.907, 7.024], [1.291, 1.825, 8.309], [-1.279, 5.451, 8.32], [2.556, 2.71, 8.315], [-2.558, 2.68, 8.306], [1.263, 5.426, 8.34], [0.005, 2.689, 8.324], [-0.0, 6.322, 8.333], [-1.275, 1.788, 8.357], [-2.54, 3.77, 9.29], [0.001, 3.792, 9.348], [2.553, 3.73, 9.52], [-0.013, 0.124, 9.522], [-1.29, 4.447, 9.532], [-3.793, 4.481, 9.549], [1.254, 4.484, 9.571], [3.829, 4.487, 9.584], [2.228, 2.055, 11.483], [0.286, 6.442, 11.88], [-0.416, 3.667, 12.664], [2.961, 4.79, 12.998], [-2.911, 3.791, 13.311], [1.534, 2.72, 13.969], [0.838, 5.349, 14.306], [0.125, 0.703, 14.82], [-1.611, 5.304, 15.108], [-2.477, 2.551, 15.931], [0.906, 3.583, 16.274], [0.194, 6.204, 16.811], [-0.532, 1.592, 17.174], [-1.234, 4.163, 17.544], [3.165, 3.217, 18.107], [-3.685, 4.235, 18.377], [0.574, 5.092, 19.256], [-1.2, 2.431, 19.52]]}}], "notes_on_the_results": {"notes": ["the search could add or remove atoms at the chemical potentials given, as if from a reservoir, and the interface energy includes what that gained; had the two crystals been their only source, with pure elements left over, the same cells would give 3.75 J/m², or less if those elements reacted in turn"]}, "run_times": ["structure search with the learned potential PET-MAD, 3 runs (153 to 201 atoms): 645 to 737 s each on 16 vCPUs (Intel Xeon).", "r²SCAN relaxation in our DFT code, 3 runs (153 to 201 atoms): 211 to 311 s each on 16 vCPUs (AMD EPYC, Intel Xeon).", "r²SCAN single point in our DFT code (201 atoms): 793 s on 16 vCPUs (AMD EPYC).", "r²SCAN single point in our DFT code, 2 runs (153 to 194 atoms): 124 to 136 s each on 16 vCPUs (AMD EPYC)."]}